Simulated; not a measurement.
{"material": "amorphous Ge₂₃Sb₂₃Te₅₄", "family": "selector and phase-change alloys", "design": {"base": "Te", "second": "Sb", "second_percent": 23, "third": "Ge", "third_percent": 23, "fourth": null, "fourth_percent": 0}, "nominal_atomic_percent": {"Ge": 23.0, "Sb": 23.0, "Te": 54.0}, "method": "A learned potential (a NEP) cooled 6 melts of about 100 atoms (starting temperature 1200 K) at 0.7 to 6.3 K/ps, under 0.3 GPa, and another, PET-MAD, annealed them. r²SCAN+rVV10 then relaxed each glass's atoms and volume at 0 K. The melts were cooled under a load, which was chosen to bring six trial glasses near their measured densities. So fast a quench leaves more disorder than a real glass has, and the composition may really crystallise or unmix. The cells were relaxed in r²SCAN+rVV10 at one k-point, without spin, first by VASP and then more tightly by our DFT code, which moved a cell's atoms by up to 1.21 Å. The density, the neighbours, the spectrum and HSE06's levels are our DFT code's, of the cells as it left them. The moduli, the formation energy and any dielectric constant are VASP's, of the cells as VASP had left them. A cell counts as relaxed if no force is over 0.15 eV/Å. A learned potential proposes how the ions follow a strain or a field, and directions in which it slides are pinned. That can leave one cell's modulus a fifth too high. The moduli are Voigt's averages, an upper bound. Neighbours are counted within 0.4 Å of the sum of their covalent radii but not across four-membered rings, and their means are over the atoms. The mean bond length averages each kind of bond's median. The formation energy is from the elements' crystals and molecules, whose runs had their own cutoff and k-meshes, with no correction. The electrons' responses are plain r²SCAN's. The spectrum is our DFT code's, of independent electrons on a 2×2×2 mesh, with the empty bands raised by HSE06's shift. Tauc's line is fitted where α is 100,000 to 400,000 per cm. The index is at 1550 nm, from that spectrum alone. The index leaves out the defects' absorption, below the Tauc gap or under 0.25 eV in r²SCAN. A nearly gapless cell's index can be a fifth from the others'. The gap between a cell's HSE06 levels is left out where its gap at Γ in r²SCAN+rVV10 is under 0.25 eV, as such a cell may have a lower state with spin. In plain r²SCAN the mean gap of the cells whose HSE06 gaps are given is 0.54 eV at Γ, but 0.36 eV on the spectrum's mesh, so a gap at Γ can overstate a cell's band gap.", "check_against_measurements": {"summary": "Against measurements on chalcogenide films and glasses, this method's mean error, and its root-mean-square error in a change, were: density 3% low and 4% (32 cases, and 1 with no value); Young's modulus 14% low and 20% (32 cases); index 7% high and 11% (18 cases); dielectric constant κ 4% high and 24% (8 cases, and 2 with no value); Tauc gap 22% low and 29% (27 cases). Over amorphous materials of all sorts, they were 1% high and 2% for 50 bond lengths, and 1% high and 13% for 53 coordination numbers. Between like materials the Tauc gap did no better than predicting no change. There were too few cases to judge dielectric constant κ. No formation energy or thermal conductivity was compared. The check didn't have our DFT code's relaxation, spectra and levels, so the errors with those are untested.", "properties": {"density": {"bar": "met", "least_change_taken_as_resolved": "10%"}, "Young's modulus": {"bar": "missed, with an error in a change of 20%, against a bar of 13% and 44% for predicting no change", "least_change_taken_as_resolved": "22%"}, "refractive index": {"bar": "missed, with an error in a change of 11%, against a bar of 3.5% and 22% for predicting no change", "least_change_taken_as_resolved": "13%"}, "mean bond length": {"bar": "missed, with an error in a change of 2.7% among films, against a bar of 2% and 22% for predicting no change", "least_change_taken_as_resolved": "4%"}, "mean coordination number": {"bar": "missed, with an error in a change of 13% (15% among films), against a bar of 10% and 69% for predicting no change", "least_change_taken_as_resolved": "17%"}}, "failed": {"Tauc gap, between like materials": "an error in a change of 29%, against a bar of 9% and 24% for predicting no change"}}, "density_g_per_cm3": {"mean": 5.728, "standard_error": 0.035, "cells": 6}, "youngs_modulus_gpa": null, "refractive_index": null, "tauc_gap_ev": {"mean": 0.593, "standard_error": 0.047, "cells": 6}, "mean_coordination": {"mean": 2.83, "standard_error": 0.009, "cells": 6}, "mean_bond_length_angstrom": {"mean": 2.806, "standard_error": 0.003, "cells": 6}, "formation_energy_ev_per_atom": {"mean": 0.033, "standard_error": 0.004, "cells": 6}, "reuss_lower_bound_on_youngs_modulus_gpa": null, "neighbours": {"Ge": {"Ge": {"number": 0.333, "median_distance_angstrom": 2.561}, "Sb": {"number": 0.21, "median_distance_angstrom": 2.73}, "Te": {"number": 2.826, "median_distance_angstrom": 2.73}}, "Sb": {"Ge": {"number": 0.21, "median_distance_angstrom": 2.73}, "Sb": {"number": 0.391, "median_distance_angstrom": 2.916}, "Te": {"number": 2.703, "median_distance_angstrom": 2.896}}, "Te": {"Ge": {"number": 1.204, "median_distance_angstrom": 2.73}, "Sb": {"number": 1.151, "median_distance_angstrom": 2.896}, "Te": {"number": 0.043, "median_distance_angstrom": 2.899}}}, "spectrum": {"note": "Near and below the gap it includes the defect states that so fast a quench leaves. There one cell's transition can dominate, and so coarse a mesh can exaggerate it.", "photon_energy_ev": [0.1, 0.6, 1.1, 1.6, 2.1, 2.6, 3.1, 3.6], "epsilon_2": [0.0, 3.391, 9.622, 16.838, 20.751, 21.387, 19.45, 16.144]}, "each_cells_hse06_gap_between_levels_at_gamma_ev": [0.908, 0.662, 0.789, 0.664, null, 0.788], "hse06_shift_of_the_spectrum_ev": 0.248, "each_cells_refractive_index": [4.852, null, 4.894, 4.857, 5.297, 4.626], "notes_on_the_results": {"why_null": "Values of refractive_index and each_cells_refractive_index that aren't known to be sound are left out. Values of youngs_modulus_gpa and reuss_lower_bound_on_youngs_modulus_gpa that aren't known to be sound are left out.", "remarks": ["5 of the 6 melts showed Bragg peaks at first, and ended amorphous only when cooled again, faster.", "Cell 1 gave no response to a field. As VASP had left it, its electrons didn't converge along every axis, and its response is left out.", "Cell 2 gave no response to a field. As VASP had left it, its gap in r²SCAN is under 0.25 eV on the spectrum's finer mesh, which is too narrow for a finite field, and its response is left out.", "Cell 3 gave no response to a field. As VASP had left it, its gap in r²SCAN is under 0.25 eV, which is too narrow for a finite field.", "HSE06's highest filled and lowest empty levels at Γ may be a defect's.", "HSE06's shift is how much further apart it puts the six levels on each side of the gap, on average, than r²SCAN does.", "Tauc's line is fitted to the cells' mean r²SCAN spectrum of independent electrons, raised by HSE06's shift, where α is 100,000 to 400,000 cm⁻¹.", "The cells that have a spectrum have a mean density of 5.728 g/cm³."]}, "run_times": ["melt and quench on a learned NEP in LAMMPS, and an anneal on PET-MAD-S 1.6, 6 runs (96 to 104 atoms): 1,016 to 1,507 s each on 4 vCPUs (AMD EPYC).", "r²SCAN+rVV10 relaxation in our DFT code, 6 runs (96 to 104 atoms): 72 to 306 s each on 8 vCPUs (AMD EPYC, Intel Xeon).", "r²SCAN optical spectrum and HSE06 levels in our DFT code, 6 runs (96 to 104 atoms): 137 to 305 s each on 16 vCPUs (AMD EPYC)."]}